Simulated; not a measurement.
{"formula": "TiZnGa2", "space_group": "P4/mmm", "property": "Bader charges", "method": {"name": "r²SCAN, with Bader's analysis of the density", "program": "our DFT code", "known_error": "In our tests on over 100 crystals, our DFT code's and VASP's mean charges of an element differed by 0.01 e in the median, and by about 0.3 e at most, in perchlorates, where our DFT code's match a calculation with all the electrons."}, "notes": ["A Bader charge is not an oxidation state: in a salt it's usually smaller, and in an alloy it also counts how the atoms share the space.", "Our own script averages the atoms' charges, and gives any maximum of the density on a bond between two like atoms of a non-metal or metalloid to those atoms.", "Electrons between the atoms, as in an electride, count as an atom's unless the density has a maximum there."], "structure": {"cell": {"a": 3.929, "c": 3.847}, "sites": [["Ti", "1a", 0, 0, 0], ["Zn", "1c", 0.5, 0.5, 0], ["Ga", "2e", 0, 0.5, 0.5]], "relaxed_in": "r²SCAN", "starting_structure": "a calculated one from the Materials Project"}, "values": {"mean_charges_e": {"Ti": 1.19, "Zn": -0.27, "Ga": -0.46}, "mean_basin_volumes_Å3": {"Ti": 10.9, "Zn": 14.8, "Ga": 16.8}}, "ground_state": {"method": "r²SCAN", "program": "our DFT code", "energy_above_hull_meV_per_atom": 0, "magnetic_order": "none"}, "run_times": {"this_property": ["Our DFT code, r²SCAN single point with Bader charges (4 atoms, 3,528 k-points): 19 s on 4 vCPUs (AMD EPYC)."]}}